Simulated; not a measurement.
{"formula": "Tl2CaMgCl6", "space_group": "C2/m", "property": "band gap", "method": {"name": "HSE06, without phonons or spin–orbit coupling, but for the values that name the coupling", "program": "dft", "known_error": "In our tests on ten halides of Tl or Pb, HSE06 without spin–orbit coupling missed the measured gap by 0.3 eV on average, either way."}, "notes": ["The change that spin–orbit coupling makes to the gap is from HSE06 made self-consistent with it.", "In our tests on five halides of Tl or Pb, HSE06's gap with the coupling was 0.4 to 1.0 eV narrower than the measured one.", "Coordinates of k are in the reciprocal axes of the conventional cell."], "structure": {"cell": {"a": 12.372, "b": 7.157, "c": 7.312, "beta": 125.46}, "sites": [["Tl", "4i", 0.2467, 0, 0.7357], ["Ca", "2a", 0, 0, 0], ["Mg", "2d", 0, 0.5, 0.5], ["Cl", "4i", 0.2609, 0, 0.1867], ["Cl", "8j", 0.0412, 0.2572, 0.3029]], "relaxed_in": "r²SCAN+rVV10", "starting_structure": "a calculated one from the Alexandria database"}, "values": {"band_gap_eV": 5.01, "gap_type": "indirect", "valence_top_at": "zone-boundary point k = (0.5, 0.5, −0.5)", "conduction_bottom_at": "zone-boundary point k = (1, 0, 0)", "least_direct_gap_eV": 5.08, "least_direct_gap_at": "zone-boundary point k = (1, 0, 0)", "band_gap_with_spin_orbit_eV": 4.73, "least_direct_gap_with_spin_orbit_eV": 4.8}, "ground_state": {"method": "r²SCAN+rVV10", "program": "dft", "energy_above_hull_meV_per_atom": 14, "band_gap_eV": 4.37, "band_gap_with_spin_orbit_eV": 4.07, "magnetic_order": "none"}, "run_times": {"this_property": ["HSE06 single point with band energies, 2 runs (10 atoms): 5 s (16 k-points, bands at 1 k-point) and 7 s (3×3×3 k-mesh, bands at 7 k-points) on 16 vCPUs (AMD EPYC).", "HSE06+SOC single point with band energies (10 atoms, 16 k-points, bands at 1 k-point): 25 s on 16 vCPUs (AMD EPYC).", "Together these used 9.9 vCPU-minutes."]}}